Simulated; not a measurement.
{"formula": "MgNiSnO4", "space_group": "Imma", "property": "refractive index and optical absorption", "method": {"name": "r²SCAN+U by independent particles, moved to HSE06's gap, without excitons, local fields, phonons or spin–orbit coupling", "program": "dft", "known_error": "We have no test on magnets, and in our tests on 54 other crystals with direct gaps over 1.2 eV, it missed the refractive index measured below the gap by 3% on average."}, "notes": ["In a magnet one shift for all transitions is crude, and those within an ion's own shell, which colour many such crystals, are missing.", "The onsets share the error of HSE06's gap. In our tests on 44 magnetic insulators of 3d metals, HSE06 missed the measured gap, mostly an edge of absorption, by 0.7 eV on average, and was usually too wide.", "The remaining notes are on the crystal's structure and ground state.", "In our tests on oxides of divalent Mn or Ni, the gap in r²SCAN with a U was mostly too narrow, by up to 1.8 eV.", "r²SCAN+U can choose the wrong magnetic order, or give one to a crystal that really has none."], "values": {"refractive_index_at_long_wavelengths": 1.87, "electronic_permittivity": 3.49, "refractive_index_at_589_nm": 1.9, "refractive_index_at_589_nm_by_polarisation": {"along a": 1.88, "along b": 1.91, "along c": 1.91}, "birefringence_at_long_wavelengths": 0.029, "birefringence_at_589_nm": 0.03, "abbe_number": 37, "onset_of_direct_absorption_at_1_per_μm_eV": 4.57, "onset_above_band_gap_eV": 1.41, "onset_of_direct_absorption_at_10_per_μm_eV": 5.33, "direct_absorption_at_589_nm_per_μm": 0, "efficiency_of_an_ideal_solar_cell_0.5_μm_thick_by_direct_absorption_percent": 0.1}, "structure": {"cell": {"a": 6.034, "b": 6.218, "c": 8.562}, "sites": [["Mg", "4e", 0, 0.25, 0.6344], ["Ni", "4c", 0.25, 0.25, 0.25], ["Sn", "4a", 0, 0, 0], ["O", "8h", 0, 0.0173, 0.2369], ["O", "8i", 0.2327, 0.25, 0.0035]], "relaxed_in": "r²SCAN+U (U = 2.4 eV on Ni)", "starting_structure": "a calculated one from the Alexandria database"}, "ground_state": {"method": "r²SCAN+U", "program": "dft", "energy_above_hull_meV_per_atom": 12, "magnetic_order": "antiferromagnetic"}, "notes_on_the_results": {"notes": ["Every transition is moved up by 0.99 eV, which makes the least direct gap 3.16 eV, as in HSE06. That is also its band gap.", "The transition across r²SCAN+U's least direct gap is forbidden or nearly so: its Kane energy 2|p|²/m is under 0.01 eV. The first transition at that point whose mean Kane energy is 1 eV or more lies 1.55 eV higher.", "Direct absorption that is under 1 per μm, but can still matter in a thick piece, begins at the least direct gap of 3.16 eV.", "Some polarisation reaches 1 per μm at 4.50 eV, and at 4.87 eV all of them do, a spread of 0.37 eV. By axis, it is first reached at 4.50 eV along a, 4.77 eV along b and 4.87 eV along c.", "Up to 10 eV, the mean ε₂, smoothed, has peaks of 1.9 at 5.8 eV and 3.0 at 7.0 eV.", "Sunlight (AM1.5G) offers 1.2 mA/cm² above the band gap of 3.16 eV, of which a film 500 nm thick on a mirror, with no reflection at its front, absorbs 0.0. With only the radiative loss of a perfect absorber with that gap, a film's efficiency would be 0.1%."]}, "run_times": {"this_property": ["HSE06 single point with band energies (28 atoms, 24 k-points, bands at 2 k-points, spin-polarised): 52 s on 16 vCPUs (AMD EPYC).", "r²SCAN+U single point with independent-particle optics, 2 runs (28 atoms, 108 k-points, spin-polarised): 62 s (1 k-point for the optics, 58 empty bands) and 18 min (94 empty bands) on 16 vCPUs (AMD EPYC).", "Together these used 5.3 vCPU-hours."]}}